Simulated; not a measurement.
{"formula": "Cu2MgSnSe4", "space_group": "I-42m", "property": "Raman spectrum", "method": {"name": "harmonic modes at Γ, from force constants, Born charges and Raman tensors by perturbation theory in r²SCAN, with Placzek's formula for a powder's areas at 532 nm and 300 K, off resonance", "program": "The DFT code, with our own scripts for the modes, their symmetries and their areas", "known_error": "In our tests on 40 insulators, half of 110 measured Raman lines were met within 1.4%, and nine in ten within 7%."}, "notes": ["Strongest means of largest area. Widths aren't calculated, and a narrow line may stand taller.", "Only a few kinds of bond are examined in naming a mode's motion, so it may also stretch others.", "Copper's filled 3d levels lie too high in r²SCAN, which often makes the gap far too narrow, so the electrons' response may be several times too large.", "Stability away from Γ wasn't calculated.", "The values leave out spin–orbit coupling.", "The remaining notes are on the crystal's structure and ground state.", "r²SCAN puts Cu's and Ag's filled d levels too high, so such a compound's gap is typically 0.6 to 1.1 eV too narrow, and can close."], "caution": "Some of these results are doubtful; see the notes after them.", "values": {"lines_allowed_by_symmetry": 14, "strongest_line_cm-1": null, "strongest_line_percent_of_area": null, "strongest_line_efficiency_1e-9_per_cm_per_sr": null, "total_efficiency_1e-9_per_cm_per_sr": null, "lines": [{"frequency_cm-1": 57, "symmetry": "E", "area_percent_of_strongest": null, "kinetic_energy_and_motion": "Se 43%, Cu 33%, Sn 18%"}, {"frequency_cm-1": 62, "symmetry": "B1", "area_percent_of_strongest": null, "kinetic_energy_and_motion": "Cu 76%, Se 24%"}, {"frequency_cm-1": 85, "symmetry": "E", "area_percent_of_strongest": null, "kinetic_energy_and_motion": "Cu 41%, Se 41%"}, {"frequency_cm-1": 88, "symmetry": "B2", "area_percent_of_strongest": null, "kinetic_energy_and_motion": "Se 50%, Sn 33%, Mg 16%"}, {"frequency_cm-1": 138, "symmetry": "B2", "area_percent_of_strongest": null, "kinetic_energy_and_motion": "Cu 77%, Se 19%; stretches Cu–Se"}, {"frequency_cm-1": 155, "symmetry": "E", "area_percent_of_strongest": null, "kinetic_energy_and_motion": "Cu 58%, Se 29%; stretches Cu–Se"}, {"frequency_cm-1": 169, "symmetry": "A1", "area_percent_of_strongest": null, "kinetic_energy_and_motion": "Se 100%"}, {"frequency_cm-1": 177, "symmetry": "E", "area_percent_of_strongest": null, "kinetic_energy_and_motion": "Se 54%, Cu 45%; stretches Cu–Se"}, {"frequency_cm-1": 182, "symmetry": "A1", "area_percent_of_strongest": null, "kinetic_energy_and_motion": "Se 100%; stretches Sn–Se"}, {"frequency_cm-1": 191, "symmetry": "B1", "area_percent_of_strongest": null, "kinetic_energy_and_motion": "Se 76%, Cu 24%; stretches Cu–Se"}, {"frequency_cm-1": 219, "symmetry": "E", "area_percent_of_strongest": null, "kinetic_energy_and_motion": "Se 61%, Sn 39%; stretches Sn–Se"}, {"frequency_cm-1": 226, "symmetry": "B2", "area_percent_of_strongest": null, "kinetic_energy_and_motion": "Se 57%, Sn 43%; stretches Sn–Se"}, {"frequency_cm-1": 265, "symmetry": "E", "area_percent_of_strongest": null, "kinetic_energy_and_motion": "Mg 81%, Se 18%"}, {"frequency_cm-1": 296, "symmetry": "B2", "area_percent_of_strongest": null, "kinetic_energy_and_motion": "Mg 78%, Se 20%"}], "optical_modes_by_where_symmetry_allows_them": {"Raman": "2A1 + 2B1", "Raman and infrared": "4B2 + 6E", "neither Raman nor infrared": "A2"}, "mean_electronic_permittivity": null}, "structure": {"cell": {"a": 5.799, "c": 11.425}, "sites": [["Cu", "4d", 0, 0.5, 0.25], ["Mg", "2a", 0, 0, 0], ["Sn", "2b", 0, 0, 0.5], ["Se", "8i", 0.2505, 0.2505, 0.1373]], "relaxed_in": "r²SCAN", "starting_structure": "a calculated one from the Open Quantum Materials Database"}, "ground_state": {"method": "r²SCAN", "program": "dft", "energy_above_hull_meV_per_atom": 20, "magnetic_order": "none"}, "notes_on_the_results": {"notes": ["In r²SCAN the crystal has almost no gap, so any laser would be in resonance.", "In r²SCAN the least direct gap is only 0.22 eV, under our limit of 0.3 eV, below which the response to a field may not be converged.", "In r²SCAN the least direct gap is only 0.22 eV, under our limit of 0.7 eV, below which a response of third order depends strongly on the gap, and may not be converged. So the lines' areas, the permittivity and any longitudinal frequency are unsettled, and nothing that rests on them counts as a value.", "By the unsettled areas, the line of largest area, at 182 cm⁻¹ and of symmetry A1, has an efficiency of 236437 × 10⁻⁹ per cm and steradian, and 76% of the area of all the transverse lines. Together, they have 309930 × 10⁻⁹ per cm and steradian.", "In the vibration at 182 cm⁻¹, with the largest move of an atom taken as 0.1 Å, the first-order changes of length include +0.04 Å for Cu–Se (2.42 Å long) and −0.10 Å for Sn–Se (2.58 Å long).", "With a least direct gap of only 0.22 eV in r²SCAN, the Raman strengths are rough, and in our test a gap of 1.2 eV gave ZnO the wrong strongest line. They grow fast as a gap narrows, so any error in the gap shows in them, and a laser of 2.33 eV that is near the real gap, or above it, gives other strengths, by resonance.", "Polar modes are given at their transverse frequencies, with only the Raman area that is scattered within about 15 cm⁻¹ of those. Their longitudinal and oblique waves scatter at other frequencies, up to 302 cm⁻¹, and are left out of the lines, the total and the shares."]}, "run_times": {"this_property": ["r²SCAN DFPT Γ-point phonons with their ground state, 2 runs (8 atoms): 40 s (200 k-points) and 95 s (800 k-points) on 16 vCPUs (AMD EPYC).", "r²SCAN DFPT Γ-point phonons, permittivity and Born charges with their ground state (8 atoms, 200 k-points, 10×10×10 k-mesh for the density and further k-points of its own for the field's response): 2.3 min on 16 vCPUs (AMD EPYC).", "r²SCAN DFPT Raman tensors and χ⁽²⁾ with their ground state (8 atoms, 4×4×4 k-mesh, 8×8×8 k-mesh for the density and further k-points of its own for the field's response): 9.6 min on 16 vCPUs (AMD EPYC).", "Together these used 3.8 vCPU-hours."]}}